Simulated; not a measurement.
{"formula": "K3Ce2YS6", "space_group": "C2/m", "property": "magnetic ordering temperature, exchange couplings and magnons", "method": {"name": "r²SCAN+rVV10 fit to collinear orders' energies, with a classical Monte Carlo", "program": "The DFT code and UppASD 6.0.2", "known_error": "Our tests had too few crystals with such spins to give its error."}, "notes": ["These values belong to the calculated collinear order, which may well not be the real one, and another order would have others.", "The couplings are from the energies of collinear orders, with the relaxed crystal held. 16 runs were made, in cells of up to 24 atoms. The k-meshes have 30 to 64 points.", "The Curie–Weiss temperature is much rougher than an ordering temperature, and can have the wrong sign where couplings compete.", "With the same couplings, quantum spins S would have mean-field and Curie–Weiss temperatures (S + 1)/S times as large as these classical ones.", "The remaining notes are on the crystal's structure and ground state.", "r²SCAN leaves the 4f electron of trivalent Ce at the Fermi level, which can make an insulator a metal. A partly filled 4f shell has several states in r²SCAN, and a calculation can end in one that is up to 0.1 eV per atom above the lowest.", "Beside the open 4f shell of trivalent Ce, Eu or Yb, the gap in r²SCAN+rVV10 usually opens at the 4f levels, and was 4 to 8 times too narrow in our tests on five oxides.", "r²SCAN+rVV10 can choose the wrong magnetic order, or give one to a crystal that really has none."], "caution": "Some of these results are doubtful; see the notes after them.", "values": {"curie_temperature_K": null}, "structure": {"cell": {"a": 7.197, "b": 12.466, "c": 7.647, "beta": 108.3}, "sites": [["K", "2a", 0, 0, 0], ["K", "4g", 0, 0.3322, 0], ["Ce", "4h", 0, 0.1666, 0.5], ["Y", "2d", 0, 0.5, 0.5], ["S", "4i", 0.2456, 0, 0.7081], ["S", "8j", 0.2313, 0.3381, 0.708]], "relaxed_in": "r²SCAN+rVV10", "starting_structure": "a calculated one from the Alexandria database"}, "ground_state": {"method": "r²SCAN+rVV10", "program": "dft", "energy_above_hull_meV_per_atom": 4, "magnetic_order": "ferromagnetic", "kind_of_order_is_decided_in_this_method": false}, "notes_on_the_results": {"notes": ["Those differ slightly, which adds to the error of any difference between the runs, and can by itself fail a check.", "Because of the f moments of Ce, none of the figures below is given as a value.", "They are fitted to E = −Σ J e·e over pairs of unit vectors, so a positive J favours parallel spins. There are 7 couplings, out to 8.3 Å, which take in those of longer bonds. The fit has no separate term for one bond within that reach, at 8.31 Å, so its coupling is either missing or taken in by others. The fit misses the energies by 0.00 meV per spin, where those energies span 0.26 meV per spin. The spins are Ce 1.0 μB, by the orders' net moments. Spin–orbit coupling is left out, and the functional describes the f moments of Ce badly, so what follows may be far from the truth.", "The chief couplings in meV, each with the first atom's number of such neighbours: Ce–Ce +0.08 (3 at 4.16 Å), +0.02 (6 at 7.20 Å), 0.00 (4 at 7.65 Å), +0.01 (2 at 8.31 Å).", "All of one atom's couplings add up to: Ce +0.41 meV.", "In the model this order is stable against every small turn, so no spiral, canting or other order lies lower.", "In a classical Monte Carlo (UppASD) it orders at 1.1 K, against 1.6 K in mean field. The Curie–Weiss temperature is +1.6 K for these classical spins.", "Magnons, by UppASD's linear spin-wave theory without anisotropy: their band is 1.1 meV wide, and the stiffness D of ħω = Dq² is 3.1 meV Å², the geometric mean of three principal values that run from 0.66 to 7.1. That is an exchange stiffness A of 0.01 pJ/m.", "The remaining notes are on the crystal's structure and ground state.", "The magnetic order is undecided, since the lowest states are too close to rank with confidence.", "The gap depends on the order: in r²SCAN+rVV10 and on the same k-points, another state, with opposed spins and no net moment, has a gap that is 0.10 eV wider."]}, "run_times": {"this_property": ["r²SCAN+rVV10 single point, 7 runs (spin-polarised): from 10 s (12 atoms, 4×4×4 k-mesh) to 59 s (24 atoms, 32 k-points) on 16 vCPUs, summing to 4.2 min.", "r²SCAN+rVV10 single point, 9 runs (spin-polarised): from 25 s to 2.8 min (both of those: 24 atoms, 30 k-points) on 16 vCPUs, summing to 15 min.", "UppASD, classical Heisenberg Monte Carlo temperature scan with the model's ground state and spin waves (2 spins and 15 couplings per cell, supercells of some thousands of spins): 18 s on 16 vCPUs (Intel Xeon).", "Together these used 5.3 vCPU-hours."]}}